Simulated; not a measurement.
{"formula": "CeEu2Si4", "space_group": "Immm", "property": "optical response and colour of a metal", "method": {"name": "r²SCAN", "program": "dft", "known_error": "In our tests on 21 metals, its reflectance near 633 nm missed the measured one by 4 percentage points in the median, but by 19 to 28 in copper, TiN and AuAl₂, and in an earlier test by 38 in VN."}, "notes": ["The spectrum is that of independent particles, without local fields or spin–orbit coupling. The free electrons' damping isn't calculated, but taken as 0.1 eV. The transitions between bands are smeared by 0.1 eV, and their lifetimes, which would smooth peaks and dips, are left out.", "A reflectance is a flat surface's at normal incidence, and the colour is that of its mirror reflection in daylight. They and ε are means over polarisations. The film is free-standing and has that mean ε, and the sunlight is AM1.5G. The sphere is far smaller than the wavelength, and a value for a range is a mean over photon energy. The dip is the lowest clear local minimum from 390 to 750 nm, and its place is only rough.", "These are the figures of the magnetic order that is given, and can change much with that order. The plasma energy and colour can be far off if the moments are false. Correlation, which makes the electrons of a narrow f band heavier, is left out, so the real plasma energies are probably lower. r²SCAN misplaces the f levels of Ce and Eu, so the transitions from or to them are unreliable.", "The lowest plasmon is taken as the first energy at which ε₁ rises through zero with an ε₂ under 2, or under 5 if that zero is sharp. The strongest peak of energy loss can lie far higher. Over 8 eV ε₁ often grazes zero, so the plasmon can be many eV wide, and another zero could have counted. Its energy hasn't been tested against measurement.", "The remaining notes are on the crystal's structure and ground state.", "r²SCAN leaves the 4f electron of trivalent Ce at the Fermi level, which can make an insulator a metal. A partly filled 4f shell has several states in r²SCAN, and a calculation can end in one that is up to 0.1 eV per atom above the lowest. r²SCAN puts Eu's filled 4f levels too high, which narrows the gap of a compound of divalent Eu or closes it, and its volume can be 5% too small.", "r²SCAN can give a metal moments that are too large, or that the real one lacks, and can choose the wrong order."], "structure": {"cell": {"a": 3.928, "b": 4.44, "c": 18.189}, "sites": [["Ce", "2a", 0, 0, 0], ["Eu", "4j", 0.5, 0, 0.185], ["Si", "4i", 0, 0, 0.4355], ["Si", "4j", 0.5, 0, 0.3617]], "relaxed_in": "r²SCAN", "starting_structure": "a guess, made by putting other elements into another crystal's structure, and relaxing or resizing it with learned potentials"}, "values": {"unscreened_plasma_energy_of_free_electrons_eV": 2.22, "least_unscreened_plasma_energy_over_polarisations_eV": 1.59, "polarisation_of_plasmon_and_onset": "along a", "lowest_plasmon_eV": 13.99, "interband_onset_eV": null, "reflectance_percent": {"450 nm": 42, "550 nm": 41, "633 nm": 40, "650 nm": 41}, "permittivity_at_633_nm": {"ε1": 4.6, "ε2": 11}, "dip_in_reflectance": {"wavelength_nm": 600, "reflectance_percent": 39}, "interband_ε2": {"0.5 eV": 47, "0.75 eV": 35, "1 eV": 28, "1.25 eV": 22, "1.5 eV": 17, "2 eV": 11, "3 eV": 13, "5 eV": 9.1}, "colour_CIELAB": {"L*": 70, "a*": -1, "b*": -1, "C*": 2}, "sunlight_absorbed_by_an_opaque_piece_percent": 52, "daylight_through_a_10_nm_film_percent": 34, "width_of_hyperbolic_range_eV": 0.0, "absorption_of_a_small_sphere_in_water_um2_per_um3": {"400 to 700 nm": 14, "700 to 1350 nm": 6.8}, "mean_interband_ε2_from_800_to_2500_nm": 29}, "ground_state": {"method": "r²SCAN", "program": "dft", "energy_above_hull_meV_per_atom": 0, "magnetic_order": "ferrimagnetic"}, "notes_on_the_results": {"notes": ["The free electrons' plasma energy is 2.22 eV (3.0 along a, 1.6 along b and 1.8 along c). The plasmon is given for light polarised along a, where the crystal conducts best. That polarisation's ε₁ first rises through zero at 0.39 eV, but with an ε₂ of 49 that is too damped to count as a plasmon. The lowest zero that is sharp, or has little loss, is the plasmon at 13.99 eV.", "Up to 8 eV, the mean ε₂ of the transitions between bands has a local peak of 15 at 3.2 eV. For light polarised along a, the ε₂ of the transitions between bands is already over 1 at 0.3 eV, the lowest energy that is looked at, so no onset is given. A clear window, in which it stays under 1 just above the plasmon, is looked for only where the plasmon lies under 5 eV.", "At 633 nm, depending on the polarisation, it reflects 41% along a, 38% along b and 40% along c, a contrast of 4 points by the unrounded values.", "The absorption of a small sphere of it in water has no strong, clear peak between 0.5 and 5 eV, but rises to 56 μm² per μm³ by 5 eV. The sphere's plasmon needs ε₁ near −3.5 and a small ε₂.", "From 3.34 eV to 5.57 eV, ε₁ is negative for one polarisation and positive for another, and that is the widest of several such stretches. But to count as hyperbolic it has to be larger in size than ε₂ in both, and no such range is 0.05 eV wide. Within that stretch it comes nearest at 4.24 eV, where ε is −2.6 + 10i along a, 2.7 + 9.3i along b and −1.4 + 13i along c."]}, "run_times": {"this_property": ["r²SCAN single point with independent-particle optics (7 atoms, 640 k-points, 81 empty bands, k·p interpolation between the k-points, spin-polarised): 7.1 min on 16 vCPUs (AMD EPYC)."]}}